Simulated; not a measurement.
{"formula": "CdTe", "space_group": "F-43m", "property": "point defect", "of": {"defect": "Te vacancy"}, "method": {"name": "DD-RSH-CAM supercell at one k-point, with the atoms relaxed from where r²SCAN+rVV10 left them after a search in PBEsol, and corrected for its size, with r²SCAN+rVV10's changes of energy in a larger supercell of 128 atoms", "program": "VASP 6.6.1, with our DFT code for the band gap and the permittivities, and pydefect 0.10.1 for the correction", "known_error": "Seven anion vacancies' levels were 0.2 eV from measured ones on average; those tests had no larger supercell and no relaxation in the hybrid."}, "notes": ["Charges from +2 to 0 were calculated, in a supercell of 54 atoms whose images lie 13.8 Å apart. There, at one mean-value k-point, away from Γ, VASP relaxed seven defect structures with PBEsol, and then, with r²SCAN+rVV10, the best at each charge that the defect held. A relaxation stops, often at its first step in the second functional, once it is predicted to gain under 4 meV more in the first or 8 meV in the second, and that gain is counted. One that runs out of steps may have up to 50 meV left. The size correction (after Kumagai and Oba) uses a static permittivity of 10.5.", "Only the nearest neighbours are listed, so longer bonds may be left out.", "The remaining notes are on the crystal's structure and ground state.", "Without spin–orbit coupling, a narrow gap in r²SCAN+rVV10 of a compound of Sb, Te, Hg or Tl can be too wide as well as too narrow.", "With spin–orbit coupling a gap in r²SCAN+rVV10 is usually too narrow, so it needn't be nearer the real one than the gap without."], "caution": "Some of these results are doubtful; see the notes after them.", "values": {"host_band_gap_eV": 1.97, "stable_charges": [2, 0], "further_charges_may_be_stable": true, "transition_levels": [{"charges": "+2/0", "above_valence_band_eV": 1.14, "below_conduction_band_eV": 0.83}]}, "structure": {"cell": {"a": 6.52}, "sites": [["Cd", "4a", 0, 0, 0], ["Te", "4c", 0.25, 0.25, 0.25]], "relaxed_in": "r²SCAN+rVV10", "starting_structure": "a measured one from the Crystallography Open Database"}, "ground_state": {"method": "r²SCAN+rVV10", "program": "our DFT code", "energy_above_hull_meV_per_atom": 0, "magnetic_order": "none"}, "notes_on_the_results": {"notes": ["VASP then relaxed the perfect cell and four of the defect's structures in DD-RSH-CAM, on the same lattice but without dispersion forces. The perfect cell's atoms hardly moved. The valence-band top is the perfect cell's highest level, moved by r²SCAN's step from its k-point to the true top, and the gap of 2.0 eV is DD-RSH-CAM's by our DFT code. These values leave out spin–orbit coupling, which narrows the ground state's gap by 0.26 eV. DD-RSH-CAM's share of exact exchange falls from 100% at short range to 13% at long range, which is the inverse of the crystal's electronic permittivity, and is half way between at 0.4 Å.", "With r²SCAN+rVV10, VASP also relaxed the states that are stable or nearly so in a larger supercell, of 128 atoms whose images lie 18.4 Å apart, and corrected them likewise. That changed their energies by −0.01 eV at +2, +0.05 eV at +1 and −0.01 eV at 0. DD-RSH-CAM wasn't run in that cell, and its energies at those charges are given the same changes.", "As the Fermi level rises through the gap, the defect's charge goes from +2 to 0. (+2/0) lies 1.14 eV above the valence-band top and 0.83 eV below the conduction-band bottom. It takes more than one electron at once (negative U), and there the charge +1 lies 0.52 eV higher. No negative state was found to be stable in the gap.", "Counting from the valence-band top, the study from r²SCAN+rVV10's energies, in HSE06's gap of 1.6 eV, has (+2/0) at 0.79 eV. That puts (+2/0) 0.78 eV below HSE06's conduction-band bottom.", "At a charge of +2, its 4 nearest Cd (at first 2.82 Å away) move about 0.65 Å outwards. At a charge of 0, one Cd atom nearby moves 1.0 Å towards the site, and then has 1 Cd at 2.89 Å and 3 Te at 2.97 to 3.17 Å, while 3 other Cd atoms move 0.5 to 0.9 Å.", "The defect's own relaxation in DD-RSH-CAM gained 0.01 eV at +2, 0.01 eV at +1 and 0.02 eV at 0.", "No run was made at a negative charge, since the search stops where PBEsol shows no level of the defect's own for more electrons, so such a state isn't ruled out."]}, "run_times": {"this_property": ["Our DFT code, r²SCAN DFPT permittivity and Born charges with their ground state (2 atoms, 7×7×7 k-mesh, 10×10×10 k-mesh for the density and further k-points of its own for the field's response): 17 s on 4 vCPUs (AMD EPYC).", "Our DFT code, RPA@r²SCAN dielectric matrix at one q-point with its ground state (2 atoms, 2×2×2 k-mesh, 622 empty bands, 150 eV screening cutoff): 3 s on 4 vCPUs (AMD EPYC).", "Our DFT code, DD-RSH-CAM single point (2 atoms, 6×6×6 k-mesh): 12 s on 16 vCPUs (AMD EPYC).", "Our DFT code, r²SCAN single point, 2 runs (2 atoms): 2 s (5×5×5 k-mesh) and 3 s (8×8×8 k-mesh) on 4 vCPUs (Intel Xeon 6975P-C).", "Our DFT code, r²SCAN single point with band energies, 3 runs (2 atoms): from 3 s (7×7×7 k-mesh, bands at 4 k-points) to 5 s (5×5×5 k-mesh, bands at 2 k-points) on 4 vCPUs, summing to 12 s.", "Our DFT code, HSE06 single point (2 atoms, 6×6×6 k-mesh): 4 s on 16 vCPUs (AMD EPYC).", "Our DFT code, r²SCAN DFPT Γ-point phonons, permittivity and Born charges with their ground state (2 atoms, 7×7×7 k-mesh, 10×10×10 k-mesh for the density and further k-points of its own for the field's response): 36 s on 4 vCPUs (AMD EPYC).", "pydefect, finite-size charge corrections, 15 runs: 2 s each on 4 vCPUs, summing to 30 s.", "Its runs, timed or not, include those on the perfect crystal, and the semilocal search for the defect's structures."]}}